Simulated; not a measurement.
{"formula": "Ti2NiIr2AgAl2", "space_group": "P-4m2", "property": "Mössbauer parameters", "of": {"nucleus": "193Ir"}, "method": {"name": "r²SCAN", "program": "dft", "known_error": "These runs use the DFT code's usual PAW data, as the ground state did."}, "notes": ["The hyperfine field rests on the calculated magnetic order, leaves out its orbital and dipolar parts, which can be as large, and isn't given as a value. It has hardly been tested at this nucleus, and may be several times off.", "Spin–orbit coupling is left out, which can move the gradients at and beside Ir. In our tests it moved some heavy elements' by next to nothing, and Bi's in Bi₂Se₃ by over half.", "The gradients are those of the magnetic state, whose order, uneven filling of the orbitals or slight distortion can give a site a gradient or an asymmetry that the structure's symmetry forbids.", "The remaining notes are on the crystal's structure and ground state.", "r²SCAN can give a metal moments that are too large, or that the real one lacks, and can choose the wrong order."], "values": {"sites": {"Ir1": {"isomer_shift_mm_per_s": 1.39, "quadrupole_splitting_mm_per_s": -0.9, "Vzz_1e21_V_per_m2": -5.82, "asymmetry": 0.14, "Vzz_axis": "along c", "contact_hyperfine_field_T": null}, "Ir2": {"isomer_shift_mm_per_s": 1.1, "quadrupole_splitting_mm_per_s": 0.7, "Vzz_1e21_V_per_m2": 4.57, "asymmetry": 0.01, "Vzz_axis": "along c", "contact_hyperfine_field_T": null}}, "mean_isomer_shift_mm_per_s": 1.24}, "structure": {"cell": {"a": 4.309, "c": 6.198}, "sites": [["Ti", "2g", 0, 0.5, 0.2399], ["Ni", "1a", 0, 0, 0], ["Ir", "1b", 0.5, 0.5, 0], ["Ir", "1d", 0, 0, 0.5], ["Ag", "1c", 0.5, 0.5, 0.5], ["Al", "2g", 0, 0.5, 0.757]], "relaxed_in": "r²SCAN", "starting_structure": "a calculated one from the Open Quantum Materials Database"}, "ground_state": {"method": "r²SCAN", "program": "dft", "energy_above_hull_meV_per_atom": 104, "magnetic_order": "antiferromagnetic"}, "notes_on_the_results": {"notes": ["The parameters are for atoms at rest. Velocities are for the γ ray of 73 keV. The splitting has the sign of eQVzz, for the ground level's tabulated quadrupole moment Q of +751 mb (Stone, IAEA, INDC(NDS)-0833, 2021). A site's number counts its element's sites in the structure's order.", "At Ir1 the calculation gives a contact hyperfine field of zero.", "At Ir2 the calculation gives a contact hyperfine field of size 2.4 T.", "By Löwdin's projections in the DFT code, Ir1's d orbitals hold 8.10 electrons, and dxy + dx²−y² − (dxz + dyz)/2 − dz² is −0.06, with z along the axis of Vzz; Ir2's d orbitals hold 8.13 electrons, and dxy + dx²−y² − (dxz + dyz)/2 − dz² is +0.06, with z along the axis of Vzz. These counts move charge from anions to cations, so they compare only between sites with like neighbours, and to about 0.03 electron. A positive imbalance makes Vzz more positive, but uneven p orbitals, which aren't counted, often outweigh it.", "The isomer shift is against Ir metal, from the density at the nucleus by a straight line that is fitted to the measured shifts of 7 sites. So few sites make the known error itself unsure, and five of them are complex ions, which we calculated in salts of our own choice."]}, "run_times": {"this_property": ["r²SCAN single point with electric field gradients (16 atoms, 864 k-points, spin-polarised): 2.1 min on 16 vCPUs (Intel Xeon).", "r²SCAN single point with electric field gradients on a coarser k-mesh as a check (16 atoms, 384 k-points, spin-polarised): 9.7 min on 4 vCPUs (Intel Xeon).", "r²SCAN single point (16 atoms, 384 k-points, spin-polarised): 2.1 min on 16 vCPUs (Intel Xeon).", "Together these used 1.8 vCPU-hours."]}}